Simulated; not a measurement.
{"formula": "Rb2NaLuI6", "space_group": "Fm-3m", "property": "electric field gradients and quadrupole couplings", "method": {"name": "r²SCAN+rVV10", "program": "dft", "known_error": "In our tests on 74 crystals, 83 quadrupole couplings of various elements lay typically 10% from the measured ones, and within 25% four times in five, though small ones can be far off."}, "notes": ["The gradients are for atoms at rest. Vzz is the tensor's principal value of largest size. A coupling is the size of eQVzz/h, for the isotope's tabulated quadrupole moment Q (Stone, IAEA, INDC(NDS)-0833, 2021).", "Spin–orbit coupling is left out, which can move the gradients at and beside Lu and I. In our tests it moved some heavy elements' by next to nothing, and Bi's in Bi₂Se₃ by over half.", "The remaining notes are on the crystal's structure and ground state.", "The gap of a halide in r²SCAN+rVV10 is typically 25 to 35% too narrow, by our tests.", "With spin–orbit coupling a gap in r²SCAN+rVV10 is usually too narrow, so it needn't be nearer the real one than the gap without."], "structure": {"cell": {"a": 11.966}, "sites": [["Rb", "8c", 0.25, 0.25, 0.25], ["Na", "4a", 0, 0, 0], ["Lu", "4b", 0.5, 0.5, 0.5], ["I", "24e", 0.2545, 0, 0]], "relaxed_in": "r²SCAN+rVV10", "starting_structure": "a calculated one from the Alexandria database"}, "values": {"sites": {"Rb": {"Vzz_1e21_V_per_m2": 0.0}, "Na": {"Vzz_1e21_V_per_m2": 0.0}, "Lu": {"Vzz_1e21_V_per_m2": 0.0}, "I": {"Vzz_1e21_V_per_m2": 15.3, "asymmetry": 0.0, "Vzz_axis": "along ⟨100⟩ (along its bonds to Lu and Na)", "isotope": "127I", "quadrupole_coupling_size_MHz": 254, "highest_NQR_line_MHz": 76.2}}}, "ground_state": {"method": "r²SCAN+rVV10", "program": "dft", "energy_above_hull_meV_per_atom": 41, "magnetic_order": "none"}, "notes_on_the_results": {"notes": ["Among the atoms of I, Vzz lies along 3 different directions.", "By Löwdin's projections, I's p orbital along the axis of Vzz holds 1.75 electrons, and the two across it 1.89 each on average. These counts move charge from anions to cations, so they compare only between sites with like neighbours, and to about 0.03 electron. In our tests an imbalance of under 0.2 electron followed the gradient poorly."]}, "run_times": {"this_property": ["r²SCAN+rVV10 single point with electric field gradients (10 atoms, 5×5×5 k-mesh): 27 s on 4 vCPUs (Intel Xeon).", "r²SCAN+rVV10 single point (10 atoms, 5×5×5 k-mesh): 40 s on 4 vCPUs (Intel Xeon).", "Together these used 4.5 vCPU-minutes."]}}